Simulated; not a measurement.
{"formula": "Zn2GeSiP4", "space_group": "I-4", "property": "band gap's change with temperature", "method": {"name": "the non-adiabatic theory of Allen, Heine and Cardona, with r²SCAN's electrons and harmonic phonons from displaced atoms in a supercell, and a learned potential's thermal expansion", "program": "VASP 6.6.1, with our DFT code for the Born charges, the electronic permittivity and the expansion's effect on the gap; UPET 0.3.1 for the learned potentials; phonopy 4.13.0 to test the phonons; and our own scripts for the force constants, the longest polar waves, Fröhlich's estimate and the expansion", "known_error": "In our tests on tetrahedral group IV, III–V and II–VI semiconductors, 12 slopes near 300 K were typically 12% off measurement, mostly too gentle, and 15 zero-point shifts 40% off (most against the values in Miglio et al., arXiv:2011.12765), mostly too large in size, but other crystals may err far more: in LiH the method missed nearly all of the gap's measured fall from 0 to 300 K."}, "notes": ["Each shift, and each change of the cell, is from the static crystal, whose atoms are at rest. A band edge's shift is positive upward in energy. The edges' wave vectors are the ground state's, and a real or warm crystal may order its valleys otherwise. Excitons, spin–orbit coupling and the phonons' anharmonicity are left out.", "The thermal expansion is by the quasi-harmonic approximation to first order, in the learned potential PET-OMAD, on a structure that the potential relaxed and DFT didn't. Its strains are put on the cell that is given, and DFT gives their effect on the gap.", "Such potentials' expansions are typically 10 to 20% off measurement, and sometimes far more, and they often err on which axis expands more.", "The phonons were calculated in one supercell, of 64 atoms and with one wave vector for its electrons, and interpolated to a mesh of 16×16×16, with a correction for longer polar waves.", "Fröhlich's binding, αħω, is what the field of the polar phonons alone would give a carrier at its band edge, and is only for comparison. Its mass is the square of the mean of √m over directions and over the edge's bands, a polar phonon's energy from the edge.", "A band edge's k is in the reciprocal vectors of the cell that is given.", "The gap at 300 K is the ground state's gap plus the shift, so it has that gap's error.", "The remaining notes are on the crystal's structure and ground state.", "The gap in r²SCAN is typically 20 to 30% too narrow, by our tests."], "structure": {"cell": {"a": 5.413, "c": 10.595}, "sites": [["Zn", "2a", 0, 0, 0], ["Zn", "2c", 0, 0.5, 0.25], ["Ge", "2b", 0, 0, 0.5], ["Si", "2d", 0, 0.5, 0.75], ["P", "8g", 0.2395, 0.2563, 0.6277]], "relaxed_in": "r²SCAN", "starting_structure": "a calculated one from the Open Quantum Materials Database"}, "values": {"slope_at_300_K_meV_per_K": -0.27, "zero_point_shift_meV": -66, "shift_at_300_K_meV": -115, "change_from_0_to_300_K_meV": -49, "band_gap_at_300_K_in_r²SCAN_eV": 1.28, "by_vibrations_at_a_fixed_lattice": {"slope_at_300_K_meV_per_K": -0.27, "zero_point_shift_meV": -70, "shift_at_300_K_meV": -120}, "by_thermal_expansion": {"slope_at_300_K_meV_per_K": 0.01, "zero_point_shift_meV": 4, "shift_at_300_K_meV": 5}, "valence_edge_at_a_fixed_lattice": {"at": "Γ", "slope_at_300_K_meV_per_K": 0.1, "zero_point_shift_meV": 25, "shift_at_300_K_meV": 42}, "conduction_edge_at_a_fixed_lattice": {"at": "the zone-boundary point k = (0, 0, 1)", "slope_at_300_K_meV_per_K": -0.18, "zero_point_shift_meV": -45, "shift_at_300_K_meV": -77}, "frohlich_coupling": {"hole": 0.17, "electron": 0.19}, "frohlich_binding_meV": {"hole": 8, "electron": 9}, "frohlich_mass_m_e": {"hole": 0.47, "electron": 0.56}, "mean_electronic_permittivity": 10.0, "mean_static_permittivity": 11.7, "mean_polar_phonon_meV": 48, "mean_phonon_meV": 33, "rms_displacement_along_one_axis_pm": {"Si": {"0 K": 4.7, "300 K": 7.5}, "P": {"0 K": 4.7, "300 K": 7.7}, "Zn": {"0 K": 4.5, "300 K": 9.1}, "Ge": {"0 K": 3.9, "300 K": 7.6}}, "volume_change_in_a_learned_potential_percent": {"0 K": 0.54, "300 K": 0.78}, "axes_change_at_300_K_in_a_learned_potential_percent": {"a": 0.29, "c": 0.2}}, "ground_state": {"method": "r²SCAN", "program": "our DFT code", "energy_above_hull_meV_per_atom": 0, "band_gap_eV": 1.39, "magnetic_order": "none"}, "notes_on_the_results": {"notes": ["A second learned potential, PET-MAD, gives its own expansion, likewise of a structure that it relaxed, which moves the gap by +4 meV at 0 K and +5 meV at 300 K, with a slope of +0.008 meV/K.", "Halving that mesh moves the shifts at 0 and 300 K by 3 and 0 meV, and the slope by 0.01 meV/K.", "In VASP's runs for the vibrations, the gap between the wave vectors of the ground state's edges is 1.41 eV before any shift."]}, "run_times": {"this_property": ["Our DFT code, r²SCAN single point, 8 runs (8 atoms): from 9 s (5×5×5 k-mesh) to 13 s (245 k-points) on 4 vCPUs (AMD EPYC), summing to 93 s.", "Our DFT code, r²SCAN DFPT permittivity and Born charges with their ground state (8 atoms, 5×5×5 k-mesh, further k-points of its own for the field's response): 12 s on 16 vCPUs (AMD EPYC).", "The learned potential PET-OMAD, relaxation, and quasi-harmonic phonons in supercells (8-atom unit cell): 81 s on 4 vCPUs (Intel Xeon).", "Our DFT code, r²SCAN single point with band energies, 7 runs (8 atoms, 75 k-points, bands at 25 k-points): 9 to 11 s each on 4 vCPUs (AMD EPYC), summing to 69 s.", "The learned potential PET-MAD, relaxation, and quasi-harmonic phonons in supercells (8-atom unit cell): 2.1 min on 4 vCPUs (Intel Xeon)."]}}